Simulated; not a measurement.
{"formula": "HgBeTe2", "space_group": "I-42d", "property": "phonon spectrum", "method": {"name": "harmonic phonons by finite displacements in r²SCAN+rVV10", "program": "The DFT code for the forces and phonopy 4.13 for the interpolation, with our own scripts for the force constants and sums", "known_error": "In our tests of r²SCAN on insulators without moments, the highest optical frequency at Γ, without any longitudinal shift, was typically 1.3% from the measured one (91 crystals) and the entropy at 298 K 1.2% (62), with nine in ten within about 6 and 4%, but one soft polar mode was 30% too low."}, "notes": ["The force constants are from frozen waves at 4 distinct wavevectors, on a superlattice that is at least 12 Å across.", "The LO–TO splitting is from Born charges and ε∞ found by perturbation theory with r²SCAN.", "The sums over the modes are given whether or not the crystal survives to each temperature, and leave out anharmonicity and thermal expansion.", "An instability between the calculated wavevectors could be missed, as could a weak one to a uniform strain.", "The Debye temperature is that of a Debye spectrum with the same mean frequency, and can lie far from the usual one, which rests on the sound waves.", "The dispersion's lines are in the reciprocal axes of the conventional cell, and run from Γ up to the wave that doubles the primitive cell. A point with * is interpolated, which is least sure for the lowest branches, and can make a real mode imaginary. At ζ = 0 the longitudinal modes have their shift for that direction.", "Wavevectors q are in the reciprocal axes of the conventional cell.", "The values leave out spin–orbit coupling.", "The remaining notes are on the crystal's structure and ground state.", "The gap in r²SCAN+rVV10 is typically 20 to 30% too narrow, by our tests.", "With spin–orbit coupling a gap in r²SCAN+rVV10 is usually too narrow, so it needn't be nearer the real one than the gap without."], "structure": {"cell": {"a": 6.127, "c": 11.804}, "sites": [["Hg", "4a", 0, 0, 0], ["Be", "4b", 0, 0, 0.5], ["Te", "8d", 0.3021, 0.25, 0.125]], "relaxed_in": "r²SCAN+rVV10", "starting_structure": "a calculated one from the Alexandria database"}, "values": {"has_imaginary_modes": false, "highest_frequency_cm-1": 458, "optical_frequencies_at_gamma_cm-1": [32, 32, 47, 50, 80, 80, 130, 130, 131, 131, 137, 137, 140, 144, 146, 401, 401, 427, 435, 435, 458], "frequencies_at_zone_boundary_cm-1": {"q = (0, 0, 1)": [26, 26, 39, 39, 39, 39, 80, 80, 102, 102, 128, 128, 133, 133, 135, 135, 145, 145, 396, 396, 450, 450, 454, 454], "q = (1/2, 1/2, 0)": [27, 27, 33, 33, 42, 42, 78, 78, 108, 108, 125, 125, 131, 131, 138, 138, 150, 150, 415, 415, 429, 429, 456, 456], "q = (1/2, 0, 1/2)": [28, 34, 35, 46, 48, 56, 74, 88, 100, 106, 118, 119, 122, 135, 145, 145, 149, 150, 398, 422, 423, 431, 440, 451]}, "dispersion_cm-1": {"(ζ, 0, 0)": {"ζ = 0": [0, 0, 0, 32, 33, 47, 50, 80, 88, 130, 131, 131, 134, 137, 139, 140, 144, 146, 401, 401, 427, 435, 450, 458], "ζ = 1/4*": [20, 26, 35, 36, 42, 47, 59, 83, 85, 118, 125, 128, 129, 139, 141, 145, 146, 148, 400, 408, 425, 433, 448, 452], "ζ = 1/2*": [27, 34, 36, 42, 51, 58, 74, 88, 92, 110, 118, 120, 125, 134, 144, 146, 148, 152, 398, 421, 424, 430, 440, 452], "ζ = 3/4*": [30, 33, 38, 39, 44, 48, 77, 85, 104, 106, 122, 124, 125, 130, 140, 141, 146, 150, 397, 405, 441, 441, 447, 454], "ζ = 1": [26, 26, 39, 39, 39, 39, 80, 80, 102, 102, 128, 128, 133, 133, 135, 135, 145, 145, 396, 396, 450, 450, 454, 454]}, "(ζ, ζ, 0)": {"ζ = 0": [0, 0, 0, 32, 33, 47, 50, 80, 88, 130, 131, 131, 134, 137, 139, 140, 144, 146, 401, 401, 427, 435, 450, 458], "ζ = 1/8*": [17, 18, 29, 35, 35, 47, 55, 82, 86, 122, 126, 131, 134, 136, 139, 144, 146, 149, 402, 404, 426, 436, 448, 454], "ζ = 1/4*": [28, 29, 32, 34, 47, 51, 67, 83, 85, 115, 120, 126, 132, 135, 139, 147, 147, 151, 403, 410, 427, 437, 445, 450], "ζ = 3/8*": [28, 28, 36, 37, 42, 48, 75, 80, 96, 113, 125, 126, 128, 129, 140, 147, 147, 150, 408, 419, 425, 435, 449, 453], "ζ = 1/2": [27, 27, 33, 33, 42, 42, 78, 78, 108, 108, 125, 125, 131, 131, 138, 138, 150, 150, 415, 415, 429, 429, 456, 456]}, "(0, 0, ζ)": {"ζ = 0": [0, 0, 0, 32, 32, 47, 60, 80, 80, 130, 130, 131, 131, 137, 137, 144, 145, 146, 401, 401, 435, 435, 446, 458], "ζ = 1/4*": [12, 12, 22, 33, 33, 46, 61, 80, 80, 129, 129, 131, 131, 136, 136, 139, 144, 148, 400, 400, 438, 438, 446, 457], "ζ = 1/2*": [21, 21, 34, 34, 36, 43, 68, 80, 80, 128, 128, 129, 133, 133, 135, 135, 143, 149, 398, 398, 445, 445, 447, 455], "ζ = 3/4*": [25, 25, 38, 38, 39, 40, 80, 80, 84, 117, 128, 128, 134, 134, 134, 135, 143, 147, 396, 396, 448, 452, 452, 452], "ζ = 1": [26, 26, 39, 39, 39, 39, 80, 80, 102, 102, 128, 128, 133, 133, 135, 135, 145, 145, 396, 396, 450, 450, 454, 454]}}, "density_of_states": {"bin_width_cm-1": 25, "percent_of_modes": [1, 22, 4, 8, 13, 23, 3, 0, 0, 0, 0, 0, 0, 0, 0, 2, 7, 12, 4]}, "mean_frequency_cm-1": 177, "mean_frequency_by_element_cm-1": {"Hg": 63, "Be": 417, "Te": 115}, "debye_temperature_of_the_mean_frequency_K": 340, "widest_gap_cm-1": 242, "branch_groups": [{"branches": 18, "range_cm-1": [0, 154], "kinetic_energy_percent": {"Te": 65, "Hg": 33}}, {"branches": 6, "range_cm-1": [396, 458], "kinetic_energy_percent": {"Be": 96}}], "zero_point_energy_meV_per_atom": 33.0, "vibrational_free_energy_meV_per_atom": {"50 K": 31, "100 K": 24, "200 K": -1, "298 K": -37, "600 K": -189, "1000 K": -450}, "vibrational_entropy_J_per_K_mol_atoms": {"50 K": 8.4, "100 K": 17.8, "200 K": 30.8, "298 K": 39.5, "600 K": 56.0, "1000 K": 68.6}, "isochoric_heat_capacity_J_per_K_mol_atoms": {"50 K": 10.8, "100 K": 16.3, "200 K": 20.9, "298 K": 22.7, "600 K": 24.3, "1000 K": 24.7}, "isochoric_specific_heat_at_298_K_J_per_g_K": 0.196, "mean_on_site_force_constant_N_per_m": {"Hg": 68, "Be": 95, "Te": 124}, "rms_displacement_along_one_axis_at_298_K_Å": {"Hg": 0.149, "Be": 0.116, "Te": 0.106}, "rms_displacement_along_one_axis_at_0_K_Å": {"Hg": 0.044, "Be": 0.072, "Te": 0.039}, "rms_displacement_by_axis_at_298_K_Å": {"Hg": {"c": 0.161, "perpendicular to c": 0.143}, "Be": {"c": 0.115, "perpendicular to c": 0.116}, "Te": {"c": 0.109, "perpendicular to c": 0.105}}}, "ground_state": {"method": "r²SCAN+rVV10", "program": "dft", "energy_above_hull_meV_per_atom": 13, "magnetic_order": "none"}, "notes_on_the_results": {"notes": ["The optical frequencies at Γ are without the shift of the longitudinal modes, which takes none above the highest.", "The zone's boundary is listed only where a wave doubles the cell. The softest mode there has 73% of its kinetic energy on Hg and 27% on Te, and moves the atoms mostly perpendicular to c. Hg moves furthest."]}, "run_times": {"this_property": ["r²SCAN+rVV10 single point (8 atoms, 128 k-points): 16 s on 4 vCPUs (AMD EPYC).", "r²SCAN+rVV10 single point, 31 runs: from 10 s (8 atoms, 128 k-points) to 28 s (16 atoms, 64 k-points) on 16 vCPUs (AMD EPYC), summing to 9.3 min.", "r²SCAN DFPT permittivity and Born charges with their ground state (8 atoms, 5×5×5 k-mesh, 7×7×7 k-mesh for the density and further k-points of its own for the field's response): 41 s on 16 vCPUs (AMD EPYC).", "phonopy, phonon spectrum and thermal properties from given force constants (8 atoms): 2 s on 4 vCPUs (AMD EPYC).", "phonopy, phonon density of states from given force constants (8 atoms): 1 s on 4 vCPUs (AMD EPYC).", "phonopy, phonon dispersion from given force constants (8 atoms): 1 s on 4 vCPUs (AMD EPYC).", "Together these used 2.7 vCPU-hours."]}}